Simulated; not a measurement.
{"formula": "BaGaAlTe4", "space_group": "P4/nbm", "property": "point defect", "of": {"defect": "N on Te's site"}, "method": {"name": "DD-RSH-CAM supercell at one k-point, with the atoms held where r²SCAN+rVV10 left them after a search in PBEsol, and corrected for its size", "program": "VASP 6.6.1, with our DFT code for the band gap and the permittivities, and pydefect 0.10.1 for the correction", "known_error": "Four deep acceptors' levels were 0.4 to 1.2 eV deeper than measured."}, "notes": ["Charges from +1 to −1 were calculated, in a supercell of 56 atoms whose images lie 13.4 Å apart. There, at one mean-value k-point, away from Γ, VASP relaxed eight defect structures with PBEsol, and then, with r²SCAN+rVV10, the best at each charge that the defect held. A relaxation stops, often at its first step in the second functional, once it is predicted to gain under 4 meV more in the first or 8 meV in the second, and that gain is counted. One that runs out of steps may have up to 50 meV left. The size correction (after Kumagai and Oba) uses a static permittivity of 9.3 to 11.8 by axis.", "Only the nearest neighbours are listed, so longer bonds may be left out.", "The remaining notes are on the crystal's structure and ground state.", "The gap in r²SCAN+rVV10 is typically 20 to 30% too narrow, by our tests.", "With spin–orbit coupling a gap in r²SCAN+rVV10 is usually too narrow, so it needn't be nearer the real one than the gap without."], "structure": {"origin_choice": 2, "cell": {"a": 8.511, "c": 6.724}, "sites": [["Ba", "2a", 0.25, 0.25, 0], ["Ga", "2c", 0.75, 0.25, 0], ["Al", "2d", 0.75, 0.25, 0.5], ["Te", "8m", 0.0812, 0.9188, 0.2525]], "relaxed_in": "r²SCAN+rVV10", "starting_structure": "a calculated one, made by putting other elements into a structure from the Materials Project or the Crystallography Open Database and relaxing it with the learned potential PET-OMat"}, "values": {"host_band_gap_eV": 2.0, "stable_charges": [0, -1], "further_charges_may_be_stable": true, "transition_levels": [{"charges": "0/-1", "above_valence_band_eV": 0.7, "below_conduction_band_eV": 1.3}]}, "ground_state": {"method": "r²SCAN+rVV10", "program": "our DFT code", "energy_above_hull_meV_per_atom": 0, "magnetic_order": "none"}, "notes_on_the_results": {"notes": ["VASP then ran DD-RSH-CAM on three of the defect's structures and on the perfect cell, with the atoms held. Those are the states that were stable in r²SCAN or might become so, and the hybrid hasn't tested any other charge. The valence-band top is the perfect cell's highest level, moved by r²SCAN's step from its k-point to the true top, and the gap of 2.0 eV is DD-RSH-CAM's by our DFT code. These values leave out spin–orbit coupling, which narrows the ground state's gap by 0.25 eV. DD-RSH-CAM's share of exact exchange falls from 100% at short range to 15% at long range, which is the inverse of the crystal's electronic permittivity, and is half way between at 0.4 Å.", "As the Fermi level rises through the gap, the defect's charge goes from 0 to −1. (0/−1) lies 0.70 eV above the valence-band top and 1.30 eV below the conduction-band bottom. No positive state was found to be stable in the gap (but no starting structure put a second hole into the first one's distortion).", "Counting from the valence-band top, the study from r²SCAN+rVV10's energies, in HSE06's gap of 1.7 eV, has (0/−1) at 0.47 eV. That puts (0/−1) 1.20 eV below HSE06's conduction-band bottom. That study's energy at a charge of 0 isn't plain r²SCAN's, whose self-interaction tends to spread a carrier. The trapped hole's energy is taken from its orbital, as calculated in the same structure without that carrier.", "At a charge of −1, it has 1 Al at 1.83 Å, 1 Ga at 1.94 Å and 2 Ba at 2.79 Å, where Te had 1 Al at 2.63 Å, 1 Ga at 2.65 Å and 2 Ba at 3.59 Å, and lies 0.7 Å off the site, and 2 Ba atoms have moved 1.0 Å towards the defect's site. At a charge of 0, with one unpaired electron and 70% of the atoms' spin on one N, it has 1 Al at 1.82 Å, 1 Ga at 1.89 Å and 1 Ba at 2.90 Å, where Te had 1 Al at 2.63 Å, 1 Ga at 2.65 Å and 2 Ba at 3.59 Å (of which 1 Ba is now 4.16 Å away), and lies 0.9 Å off the site, and one Ba atom has moved 0.7 Å towards the defect's site.", "With self-interaction taken out, the study in r²SCAN traps a hole 0.47 eV from the valence-band top, at a charge of 0. Methods can differ by half an eV or more on such a carrier, even on one structure."]}, "run_times": {"this_property": ["Our DFT code, r²SCAN DFPT permittivity and Born charges with their ground state (14 atoms, 54 k-points, further k-points of its own for the field's response): 64 s on 16 vCPUs (AMD EPYC).", "Our DFT code, RPA@r²SCAN dielectric matrix at one q-point with its ground state (14 atoms, 2 k-points, 2,032 empty bands, 150 eV screening cutoff): 63 s on 16 vCPUs (AMD EPYC).", "Our DFT code, DD-RSH-CAM single point (14 atoms, 36 k-points): 2.0 min on 16 vCPUs (AMD EPYC).", "Our DFT code, DD-RSH-CAM's screened stand-in single point with band energies (14 atoms, 36 k-points, bands at 1 k-point): 3.7 min on 16 vCPUs (Intel Xeon).", "Our DFT code, r²SCAN single point, 2 runs (14 atoms): 13 s (24 k-points) and 21 s (72 k-points) on 4 vCPUs (AMD EPYC).", "Our DFT code, r²SCAN single point with band energies (14 atoms, 24 k-points, bands at 34 k-points): 16 s on 16 vCPUs (AMD EPYC).", "Our DFT code, r²SCAN single point with band energies, 2 runs (14 atoms, 24 k-points): 19 s (bands at 11 k-points) and 19 s (bands at 8 k-points) on 4 vCPUs (AMD EPYC).", "Our DFT code, HSE06 single point with band energies (14 atoms, 36 k-points, bands at 1 k-point): 3.0 min on 16 vCPUs (AMD EPYC).", "Our DFT code, r²SCAN single point with band energies (14 atoms, 54 k-points, bands at 4 k-points): 16 s on 4 vCPUs (AMD EPYC).", "Our DFT code, r²SCAN DFPT Γ-point phonons, permittivity and Born charges with their ground state (14 atoms, 54 k-points, further k-points of its own for the field's response): 78 s on 16 vCPUs (AMD EPYC).", "pydefect, finite-size charge corrections, 16 runs: 2 to 3 s each on 4 vCPUs (AMD EPYC), summing to 41 s.", "Its runs, timed or not, include those on the perfect crystal, and the semilocal search for the defect's structures."]}}